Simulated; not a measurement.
{"material": "Pb(111) on TaN-ended TaN(10−11) (tungsten carbide structure)", "family": "metal films on conducting carbides and nitrides", "design": {"metal": "Pb(111)", "substrate": "theta-TaN(10-11):TaN"}, "interface": "Pb(111) on TaN-ended TaN(10−11) (tungsten carbide structure)", "metal_structure": "fcc", "model": "A clean film on a clean face, at 0 K. It is strained to a common cell with at least six of its atoms to a layer, and never to a smaller one or a multiple of that, even where the two lattices match, so it usually meets the face at many different sites. The work of adhesion is the work to part them, or twice the metal's surface energy if that is less. The contact angle follows from it by the Young–Dupré equation.", "method": "r²SCAN+rVV10 with PAW at 450 eV, in the DFT code. The learned potential PET-MAD searched for the face's reconstruction and the film's placing, and DFT relaxed the lowest that it found, with the ceramic's lower half held and the film's outer layers rigid. There is no dipole correction. Each material's crystal and surface energy, and an insulator's band edges, were calculated once beforehand, and aren't among this design's timed runs.", "check_against_measurements": {"summary": "The work of adhesion was compared with published wetting, mostly read at second hand (Samsonov 1980, Xiao 1996, Nicholas 1998, Frage 2002, and others). Nearly all is of liquid drops, whose works were divided by 0.78, the median ratio of the liquids' measured tensions to the calculated surface energies. Only six pairs on these crystals were scored, too few for a verdict. Changes between Ag, Cu, Co and Ni on TiN were 0.89 J/m² off, against 1.68 for predicting none. The one change of substrate was 2.7 J/m² off, against a single doubtful angle for Co on ZrN, so the least change is supported only for a change of metal. On TiN and TiC, Ag, Cu, Co and Sn came out 0.5 to 1.2 J/m² too high. Pairs that reacted in the laboratory or were disputed were left out, though some are allowed here, such as Co on TiC. The angle was not scored, and the height is unchecked. Those six are all on the rock salt structure. Two that were found later, Cu on Mo₂C and Ag on Ti₂SnC, were missed by 0.1 and 0.2 J/m². The second was calculated to wet fully, so its value is just twice silver's surface energy. The other structures are unchecked, as are films of Sb, Bi and compounds.", "properties": {"work of adhesion": {"bar": "missed, with an error in a change of 1.30 J/m² where at most 0.45 was allowed, on 4 independent changes where 8 were needed", "least_change_taken_as_resolved": "1.5 J/m²"}}}, "known_limit": "The work to part is the strained film's, while the metal's surface energy is the unstrained one. The contact angle, the cap on the work of adhesion and any interface energy therefore mix the two, and may be biased where the strain changes the film's area by over 5%, as it does in this cell. The size of that bias wasn't calculated.", "warnings": ["This face's ending names its highest atoms, or an ionic crystal's highest cation, which needn't make up its whole outer plane."], "work_of_adhesion_J_per_m2": 0.93, "work_to_part_J_per_m2": 1.47, "work_to_part_before_sides_relax_J_per_m2": 1.77, "work_to_part_by_PET_MAD_J_per_m2": 1.31, "given_back_as_sides_relax_J_per_m2": {"film": 0.17, "ceramic": 0.12}, "contact_angle_degrees": 0, "metal_surface_energy_J_per_m2": 0.47, "ceramic_surface_energy_mean_of_both_faces_J_per_m2": 3.71, "first_layer_above_highest_ceramic_atom_angstrom": 2.52, "first_layer_to_nearest_ceramic_atom": {"Pb–N": {"least_angstrom": 2.47, "mean_angstrom": 2.91, "film_atoms": 9, "film_atoms_near_the_least": 3, "near_means_within_angstrom": 0.35}, "Pb–Ta": {"least_angstrom": 2.99, "mean_angstrom": 3.08, "film_atoms": 9, "film_atoms_near_the_least": 9, "near_means_within_angstrom": 0.35}}, "in_the_top_angstrom_of_a_cell_of_the_bare_face": "1 N and 1 Ta", "area_angstrom2": 90.0, "film_principal_strains": [-0.026, -0.0342], "angle_as_laid_between_film_shortest_in_plane_bond_and_face_shortest_repeat_degrees": 30.2, "k_mesh": [5, 2, 1], "crystals": ["TaN is indexed in P-6m2, with a = 2.930 Å, c = 2.880 Å, as DFT relaxed it. It started from the Crystallography Open Database's entry 1538016, which PET-MAD relaxed first."], "structure_relaxed_by_PET_MAD": {"cell_angstrom": [[-2.089, 5.474, 0.0], [-13.299, -8.212, 0.0], [0.0, 0.0, 30.439]], "elements": ["N", "N", "N", "N", "N", "N", "N", "N", "Ta", "Ta", "Ta", "Ta", "Ta", "Ta", "Ta", "Ta", "N", "N", "N", "N", "N", "N", "N", "N", "Ta", "Ta", "Ta", "Ta", "Ta", "Ta", "Ta", "Ta", "N", "N", "N", "N", "N", "N", "N", "N", "Ta", "Ta", "Ta", "Ta", "Ta", "Ta", "Ta", "Ta", "N", "N", "N", "N", "N", "N", "N", "N", "Ta", "Ta", "Ta", "Ta", "Ta", "Ta", "Ta", "Ta", "N", "N", "N", "N", "N", "N", "N", "N", "Ta", "Ta", "Ta", "Ta", "Ta", "Ta", "Ta", "Ta", "Pb", "Pb", "Pb", "Pb", "Pb", "Pb", "Pb", "Pb", "Pb", "Pb", "Pb", "Pb", "Pb", "Pb", "Pb", "Pb", "Pb", "Pb", "Pb", "Pb", "Pb", "Pb", "Pb", "Pb", "Pb", "Pb", "Pb", "Pb", "Pb", "Pb", "Pb", "Pb", "Pb", "Pb", "Pb", "Pb"], "positions_angstrom": [[-7.217, 0.395, 13.285], [-3.099, 0.377, 13.256], [-10.273, -2.345, 13.27], [-6.177, -2.339, 13.284], [-4.134, 3.135, 13.253], [-13.356, -5.09, 13.276], [-9.218, -5.079, 13.283], [-14.393, -2.353, 13.269], [-5.055, 1.226, 13.134], [-0.972, 1.186, 13.113], [-8.148, -1.536, 13.143], [-4.02, -1.53, 13.135], [-2.018, 3.927, 13.154], [-11.194, -4.252, 13.147], [-7.081, -4.26, 13.161], [-12.242, -1.53, 13.154], [-6.106, 2.383, 11.518], [-1.997, 2.367, 11.51], [-9.167, -0.362, 11.524], [-5.066, -0.356, 11.515], [-0.949, -0.372, 11.507], [-12.235, -3.094, 11.523], [-8.123, -3.097, 11.523], [-11.188, -5.831, 11.526], [-7.113, 0.426, 11.201], [-3.008, 0.421, 11.179], [-10.18, -2.313, 11.192], [-6.07, -2.31, 11.199], [-4.046, 3.16, 11.181], [-13.239, -5.052, 11.199], [-9.131, -5.048, 11.201], [-14.281, -2.313, 11.194], [-8.121, 1.606, 9.594], [-4.014, 1.604, 9.585], [-11.186, -1.131, 9.591], [-7.078, -1.132, 9.593], [-2.968, -1.133, 9.586], [-14.247, -3.87, 9.591], [-10.14, -3.87, 9.591], [-13.202, -6.606, 9.591], [-6.057, 2.392, 9.279], [-1.948, 2.392, 9.279], [-9.12, -0.345, 9.279], [-5.012, -0.345, 9.279], [-0.904, -0.345, 9.279], [-12.184, -3.082, 9.279], [-8.076, -3.082, 9.279], [-11.139, -5.819, 9.279], [-6.006, 0.843, 7.664], [-1.898, 0.843, 7.664], [-9.07, -1.894, 7.664], [-4.961, -1.894, 7.664], [-2.942, 3.58, 7.664], [-12.133, -4.631, 7.664], [-8.025, -4.631, 7.664], [-13.178, -1.894, 7.664], [-8.071, 1.623, 7.373], [-3.962, 1.623, 7.373], [-11.134, -1.114, 7.373], [-7.026, -1.114, 7.373], [-2.918, -1.114, 7.373], [-14.198, -3.852, 7.373], [-10.09, -3.852, 7.373], [-13.153, -6.589, 7.373], [-7.985, 0.087, 5.837], [-3.877, 0.087, 5.837], [-11.049, -2.65, 5.837], [-6.94, -2.65, 5.837], [-4.921, 2.825, 5.837], [-14.112, -5.387, 5.837], [-10.004, -5.387, 5.837], [-15.157, -2.65, 5.837], [-5.986, 0.85, 5.5], [-1.878, 0.85, 5.5], [-9.05, -1.887, 5.5], [-4.941, -1.887, 5.5], [-2.922, 3.588, 5.5], [-12.113, -4.624, 5.5], [-8.005, -4.624, 5.5], [-13.158, -1.887, 5.5], [-5.47, 2.964, 15.969], [-2.716, 1.328, 15.569], [-6.414, -3.704, 16.18], [-5.945, -0.445, 15.454], [-9.378, -4.893, 15.757], [-9.031, -1.556, 16.044], [-12.421, -6.095, 15.392], [-12.124, -2.861, 15.94], [-15.777, -3.637, 16.069], [-3.325, -0.725, 19.109], [-2.707, 2.617, 19.074], [-6.5, -1.924, 19.118], [-5.902, 1.423, 18.901], [-9.702, -3.155, 19.186], [-9.124, 0.184, 19.014], [-12.859, -4.343, 18.836], [-10.256, -6.468, 19.084], [-13.423, -7.725, 19.016], [-4.085, 1.189, 22.079], [-1.446, -0.94, 22.079], [-7.272, -0.028, 22.079], [-4.634, -2.157, 22.079], [-10.46, -1.244, 22.079], [-7.822, -3.374, 22.079], [-13.648, -2.461, 22.079], [-11.009, -4.59, 22.079], [-14.197, -5.807, 22.079], [-4.782, 3.013, 24.939], [-2.143, 0.884, 24.939], [-5.88, -3.678, 24.939], [-5.33, -0.332, 24.939], [-9.067, -4.894, 24.939], [-8.518, -1.549, 24.939], [-12.255, -6.111, 24.939], [-11.706, -2.765, 24.939], [-14.893, -3.982, 24.939]]}, "structure_relaxed_by_DFT": {"cell_angstrom": [[-2.089, 5.474, 0.0], [-13.299, -8.212, 0.0], [0.0, 0.0, 30.439]], "elements": ["N", "N", "N", "N", "N", "N", "N", "N", "Ta", "Ta", "Ta", "Ta", "Ta", "Ta", "Ta", "Ta", "N", "N", "N", "N", "N", "N", "N", "N", "Ta", "Ta", "Ta", "Ta", "Ta", "Ta", "Ta", "Ta", "N", "N", "N", "N", "N", "N", "N", "N", "Ta", "Ta", "Ta", "Ta", "Ta", "Ta", "Ta", "Ta", "N", "N", "N", "N", "N", "N", "N", "N", "Ta", "Ta", "Ta", "Ta", "Ta", "Ta", "Ta", "Ta", "N", "N", "N", "N", "N", "N", "N", "N", "Ta", "Ta", "Ta", "Ta", "Ta", "Ta", "Ta", "Ta", "Pb", "Pb", "Pb", "Pb", "Pb", "Pb", "Pb", "Pb", "Pb", "Pb", "Pb", "Pb", "Pb", "Pb", "Pb", "Pb", "Pb", "Pb", "Pb", "Pb", "Pb", "Pb", "Pb", "Pb", "Pb", "Pb", "Pb", "Pb", "Pb", "Pb", "Pb", "Pb", "Pb", "Pb", "Pb", "Pb"], "positions_angstrom": [[-7.244, 0.373, 13.282], [-3.12, 0.368, 13.262], [-10.265, -2.347, 13.252], [-6.205, -2.351, 13.279], [-4.14, 3.122, 13.244], [-13.384, -5.111, 13.272], [-9.226, -5.096, 13.281], [-14.421, -2.366, 13.265], [-5.046, 1.226, 13.115], [-0.964, 1.182, 13.087], [-8.129, -1.538, 13.106], [-4.004, -1.516, 13.121], [-1.998, 3.922, 13.124], [-11.173, -4.247, 13.127], [-7.04, -4.257, 13.126], [-12.222, -1.525, 13.126], [-6.102, 2.381, 11.519], [-1.99, 2.366, 11.5], [-9.159, -0.363, 11.509], [-5.057, -0.357, 11.512], [-0.946, -0.371, 11.501], [-12.227, -3.096, 11.522], [-8.115, -3.097, 11.51], [-11.18, -5.834, 11.518], [-7.115, 0.421, 11.191], [-3.01, 0.42, 11.179], [-10.177, -2.315, 11.186], [-6.069, -2.315, 11.191], [-4.05, 3.16, 11.179], [-13.238, -5.057, 11.193], [-9.129, -5.049, 11.194], [-14.283, -2.319, 11.191], [-8.116, 1.606, 9.589], [-4.011, 1.605, 9.584], [-11.182, -1.128, 9.59], [-7.071, -1.131, 9.589], [-2.966, -1.131, 9.584], [-14.242, -3.87, 9.59], [-10.136, -3.87, 9.589], [-13.198, -6.606, 9.589], [-6.057, 2.392, 9.279], [-1.948, 2.392, 9.279], [-9.12, -0.345, 9.279], [-5.012, -0.345, 9.279], [-0.904, -0.345, 9.279], [-12.184, -3.082, 9.279], [-8.076, -3.082, 9.279], [-11.139, -5.819, 9.279], [-6.006, 0.843, 7.664], [-1.898, 0.843, 7.664], [-9.07, -1.894, 7.664], [-4.961, -1.894, 7.664], [-2.942, 3.58, 7.664], [-12.133, -4.631, 7.664], [-8.025, -4.631, 7.664], [-13.178, -1.894, 7.664], [-8.071, 1.623, 7.373], [-3.962, 1.623, 7.373], [-11.134, -1.114, 7.373], [-7.026, -1.114, 7.373], [-2.918, -1.114, 7.373], [-14.198, -3.852, 7.373], [-10.09, -3.852, 7.373], [-13.153, -6.589, 7.373], [-7.985, 0.087, 5.837], [-3.877, 0.087, 5.837], [-11.049, -2.65, 5.837], [-6.94, -2.65, 5.837], [-4.921, 2.825, 5.837], [-14.112, -5.387, 5.837], [-10.004, -5.387, 5.837], [-15.157, -2.65, 5.837], [-5.986, 0.85, 5.5], [-1.878, 0.85, 5.5], [-9.05, -1.887, 5.5], [-4.941, -1.887, 5.5], [-2.922, 3.588, 5.5], [-12.113, -4.624, 5.5], [-8.005, -4.624, 5.5], [-13.158, -1.887, 5.5], [-5.356, 2.927, 15.926], [-2.599, 1.266, 15.623], [-6.324, -3.667, 16.103], [-5.747, -0.407, 15.55], [-9.301, -4.837, 15.739], [-8.864, -1.492, 16.055], [-12.341, -6.106, 15.365], [-11.969, -2.828, 15.852], [-15.63, -3.704, 16.041], [-3.525, -0.679, 18.746], [-2.838, 2.656, 18.937], [-6.662, -1.889, 18.921], [-6.028, 1.454, 18.786], [-9.903, -3.129, 18.946], [-9.262, 0.239, 18.856], [-12.992, -4.386, 18.385], [-10.434, -6.472, 18.908], [-13.574, -7.707, 18.885], [-4.107, 1.141, 21.814], [-1.469, -0.988, 21.814], [-7.295, -0.076, 21.814], [-4.656, -2.205, 21.814], [-10.482, -1.292, 21.814], [-7.844, -3.421, 21.814], [-13.67, -2.509, 21.814], [-11.031, -4.638, 21.814], [-14.219, -5.854, 21.814], [-4.804, 2.966, 24.674], [-2.165, 0.837, 24.674], [-5.902, -3.725, 24.674], [-5.353, -0.38, 24.674], [-9.09, -4.942, 24.674], [-8.54, -1.596, 24.674], [-12.277, -6.158, 24.674], [-11.728, -2.813, 24.674], [-14.916, -4.029, 24.674]]}, "work_of_adhesion_is_capped": "The calculated work to part is larger than the metal's own work of cohesion, so the work of adhesion is the latter. The work to part is the interface's, and a margin of under about 0.1 J/m² doesn't settle which would break first.", "run_times": ["search of a film's placings with PET-MAD (116 atoms): 95 s on 16 vCPUs (AMD EPYC).", "r²SCAN+rVV10 relaxation of a slab, 5 runs (36 to 116 atoms): 56 to 760 s each on 16 vCPUs (AMD EPYC, Intel Xeon)."]}